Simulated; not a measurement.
{"formula": "La3Mg3Pt2Cu", "space_group": "P-62m", "property": "optical response and colour of a metal", "method": {"name": "r²SCAN", "program": "dft", "known_error": "In our tests on 21 metals, its reflectance near 633 nm missed the measured one by 4 percentage points in the median, but by 19 to 28 in copper, TiN and AuAl₂, and in an earlier test by 38 in VN."}, "notes": ["The spectrum is that of independent particles, without local fields or spin–orbit coupling. The free electrons' damping isn't calculated, but taken as 0.1 eV. The transitions between bands are smeared by 0.1 eV, and their lifetimes, which would smooth peaks and dips, are left out.", "A reflectance is a flat surface's at normal incidence, and the colour is that of its mirror reflection in daylight. They and ε are means over polarisations. The film is free-standing and has that mean ε, and the sunlight is AM1.5G. The sphere is far smaller than the wavelength, and a value for a range is a mean over photon energy. The dip is the lowest clear local minimum from 390 to 750 nm, and its place is only rough.", "r²SCAN misplaces the f levels of La, so the transitions from or to them are unreliable.", "The lowest plasmon is taken as the first energy at which ε₁ rises through zero with an ε₂ under 2, or under 5 if that zero is sharp. The strongest peak of energy loss can lie far higher. Over 8 eV ε₁ often grazes zero, so the plasmon can be many eV wide, and another zero could have counted. Its energy hasn't been tested against measurement."], "structure": {"cell": {"a": 7.702, "c": 4.137}, "sites": [["La", "3f", 0.4193, 0, 0], ["Mg", "3g", 0.7653, 0, 0.5], ["Pt", "2d", "1/3", "2/3", 0.5], ["Cu", "1a", 0, 0, 0]], "relaxed_in": "r²SCAN", "starting_structure": "a guess, made by putting other elements into another crystal's structure, and relaxing or resizing it with learned potentials"}, "values": {"unscreened_plasma_energy_of_free_electrons_eV": 3.44, "least_unscreened_plasma_energy_over_polarisations_eV": 2.9, "polarisation_of_plasmon_and_onset": "along c", "lowest_plasmon_eV": 11.72, "interband_onset_eV": null, "reflectance_percent": {"450 nm": 45, "550 nm": 62, "633 nm": 64, "650 nm": 65}, "permittivity_at_633_nm": {"ε1": -8.8, "ε2": 17}, "dip_in_reflectance": {"wavelength_nm": 400, "reflectance_percent": 38}, "interband_ε2": {"0.5 eV": 92, "0.75 eV": 50, "1 eV": 35, "1.25 eV": 31, "1.5 eV": 22, "2 eV": 16, "3 eV": 7.7, "5 eV": 6.4}, "plasmonic_quality_−ε1/ε2_at_633_nm": 0.52, "colour_CIELAB": {"L*": 82, "a*": -2, "b*": 14, "C*": 14}, "sunlight_absorbed_by_an_opaque_piece_percent": 37, "daylight_through_a_10_nm_film_percent": 32, "width_of_hyperbolic_range_eV": 0.0, "absorption_of_a_small_sphere_in_water_um2_per_um3": {"400 to 700 nm": 25, "700 to 1350 nm": 5.1}, "mean_interband_ε2_from_800_to_2500_nm": 41}, "ground_state": {"method": "r²SCAN", "program": "dft", "energy_above_hull_meV_per_atom": 0, "magnetic_order": "none"}, "notes_on_the_results": {"notes": ["The free electrons' plasma energy is 3.44 eV (2.9 across c and 4.3 along c). The plasmon is given for light polarised along c, where the crystal conducts best. That polarisation's ε₁ first rises through zero at 2.53 eV, but with an ε₂ of 7.6 that is too damped to count as a plasmon. The lowest zero that is sharp, or has little loss, is the plasmon at 11.72 eV.", "Up to 8 eV, the mean ε₂ of the transitions between bands has a local peak of 10 at 3.4 eV. For light polarised along c, the ε₂ of the transitions between bands is already over 1 at 0.3 eV, the lowest energy that is looked at, so no onset is given. A clear window, in which it stays under 1 just above the plasmon, is looked for only where the plasmon lies under 5 eV.", "At 633 nm, depending on the polarisation, it reflects 63% across c and 67% along c, a contrast of 4 points.", "Between 0.5 and 5 eV, a small sphere of it in water absorbs with its most prominent peak at 2.76 eV, where its cross-section for each volume is 37 μm² per μm³ and ε is −3.3 + 7.2i for the polarisation that absorbs most. By 5 eV that cross-section has risen further, to 80. The sphere's plasmon needs ε₁ near −3.5 and a small ε₂.", "From 2.54 eV to 3.59 eV, ε₁ is negative for one polarisation and positive for another. But to count as hyperbolic it has to be larger in size than ε₂ in both, and no such range is 0.05 eV wide. Within that stretch it comes nearest at 2.80 eV, where ε is −2.8 + 7.2i across c and 1.6 + 8.5i along c."]}, "run_times": {"this_property": ["r²SCAN single point with independent-particle optics (9 atoms, 396 k-points, 167 bands, k·p interpolation between the k-points): 96 s on 4 vCPUs (AMD EPYC)."]}}